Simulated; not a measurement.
{"formula": "HfZrCTe", "space_group": "P-6m2", "property": "Bader charges", "method": {"name": "r²SCAN, with Bader's analysis of the density", "program": "our DFT code", "known_error": "In our tests on over 100 crystals, our DFT code's and VASP's mean charges of an element differed by 0.01 e in the median, and by about 0.3 e at most, in perchlorates, where our DFT code's match a calculation with all the electrons."}, "notes": ["A Bader charge is not an oxidation state: in a salt it's usually smaller, and in an alloy it also counts how the atoms share the space.", "Our own script averages the atoms' charges, and gives any maximum of the density on a bond between two like atoms of a non-metal or metalloid to those atoms.", "Electrons between the atoms, as in an electride, count as an atom's unless the density has a maximum there.", "The values leave out spin–orbit coupling."], "values": {"mean_charges_e": {"Hf": 1.75, "Zr": 1.66, "C": -2.25, "Te": -1.16}, "mean_basin_volumes_Å3": {"Hf": 13.4, "Zr": 13.7, "C": 15.7, "Te": 28.8}}, "structure": {"cell": {"a": 3.541, "c": 13.187}, "sites": [["Hf", "2g", 0, 0, 0.3388], ["Zr", "2h", "1/3", "2/3", 0.1628], ["C", "2i", "2/3", "1/3", 0.2552], ["Te", "1a", 0, 0, 0], ["Te", "1d", "1/3", "2/3", 0.5]], "relaxed_in": "r²SCAN", "starting_structure": "a calculated one from the Open Quantum Materials Database"}, "ground_state": {"method": "r²SCAN", "program": "our DFT code", "energy_above_hull_meV_per_atom": 65, "magnetic_order": "none"}, "run_times": {"this_property": ["Our DFT code, r²SCAN single point with Bader charges (8 atoms, 784 k-points): 67 s on 4 vCPUs (Intel Xeon)."]}}